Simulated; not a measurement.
{"formula": "ErCoGa", "space_group": "Pnma", "property": "magnetic moments under pressure", "method": {"name": "r²SCAN, from cells of slightly less and more volume with the shape and atoms relaxed, at 0 K", "program": "our DFT code", "known_error": "In our tests of r²SCAN on three strongly magnetic metals, the net moment's fall with pressure was within 12% of the measured one in two of them, but three times too small in YFe₂, and in 29 crystals whose d ln m/d ln V was 1 or more, another meta-GGA found no magnetic order in half, and typically differed by a factor of two in the rest; none of those tests used our PAW files with 4f in the core."}, "notes": ["The remaining notes are on the crystal's structure and ground state.", "Er is calculated as trivalent, with its 4f electrons held in the core, so their moment and levels are left out. Its PAW file is pslibrary's, regenerated with an added f projector that was set by agreement with VASP.", "r²SCAN puts the magnetic metals Cr, Fe and Co too low in energy beside many of their compounds, so one that has been made can seem unstable, most of all where that element is among its competing phases.", "r²SCAN can give a metal moments that are too large, or that the real one lacks, and can choose the wrong order."], "structure": {"cell": {"a": 7.095, "b": 4.377, "c": 6.77}, "sites": [["Er", "4c", 0.0209, 0.25, 0.1958], ["Co", "4c", 0.3451, 0.25, 0.9303], ["Ga", "4c", 0.1954, 0.25, 0.6047]], "relaxed_in": "r²SCAN", "starting_structure": "a measured one from the Crystallography Open Database"}, "values": {"log_moment_slope_with_log_volume": 1.72, "hydrostatic_bulk_modulus_GPa": 84.8}, "ground_state": {"method": "r²SCAN", "program": "our DFT code", "energy_above_hull_meV_per_atom": 14, "magnetic_order_without_4f_moments": "antiferromagnetic"}, "notes_on_the_results": {"notes": ["With 2% less and more volume (steps of 0.02 in ln V), and the shape and atoms relaxed, in the same magnetic order, the pressure changes by +1.76 and −1.63 GPa, which is a bulk modulus of 84.8 GPa. Each 1% of volume changes a by 0.36%, b by 0.23% and c by 0.41%.", "The integral of the spin density's size, which is 0.61 μB per atom, changes by −3.64% when squeezed and by +3.26% when stretched, so d ln m/d ln V is 1.72."]}, "run_times": {"this_property": ["Our DFT code, r²SCAN relaxation in a fixed cell, 6 runs (12 atoms, 400 k-points, spin-polarised): from 43 s (2 steps) to 84 s (4 steps) on 16 vCPUs (AMD EPYC), summing to 6.0 min."]}}